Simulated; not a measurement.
{"material": "Pnma IrGe(101) on Im-3m V(111)", "family": "joints between two conductors", "design": {"substrate": "V", "film": "IrGe", "fit": 1}, "method": "One abrupt interface between two stoichiometric slabs in vacuum, at 0 K, with the film strained to the substrate. Indices are on the axes of each space group's standard setting. Each crystal was relaxed beforehand in r²SCAN+rVV10 in VASP. The learned potential PET-MAD ranked its faces and endings, and with D3 chose the arrangement, and but for magnetic metals and some other magnets set the film's thinning and inner displacements and each slab's far face, which DFT holds as they are. r²SCAN+rVV10 in our DFT code (PAW, 480 eV, dipole correction) relaxed up to 6 Å on each side of the interface, and the same atoms of each slab alone, for up to three pairs of endings. The values are those of the pair with the highest work of separation less the cost of its two cuts, which is the potential's less what the bare slabs gain in DFT.", "check_against_measurements": {"summary": "The works were compared with published values for 30 pairs. The 6 pairs of solid elements, whose values rest on estimated surface energies, were 0.27 J/m² off (root mean square), but the 24 of a metal on a carbide, nitride or boride, mostly measured as liquid drops and then raised by 28% (the median by which the solid metals' calculated surface energies exceed their liquids' measured surface tensions), were 1.3 J/m² too high on average, and their differences hardly beat predicting none (1.15 against 1.26 J/m²). The work functions of 41 faces, nearly all of elements, were 0.31 eV off, and 0.11 eV too low on average. Works between other compounds, and the distance, are unchecked. About a fifth of the library was added after this comparison: most of its magnets, ordered alloys and semimetals, every crystal of over 24 atoms, and those with Pr, Nd or a noble gas.", "properties": {"work of separation": {"bar": "missed, with an error in a change of 1.18 J/m², against a bar of 0.45 and 1.44 for predicting no change", "least_change_taken_as_resolved": "1.45 J/m²"}, "contact potential": {"bar": "missed, with an error in a change of 0.41 eV, against a bar of 0.30 and 0.82 for predicting no change", "least_change_taken_as_resolved": "0.45 eV"}}}, "warnings": ["V is taken to have no magnetic order, and so has no spin here, whether or not r²SCAN would give it a moment.", "Nothing tests how far the two crystals would react in time, or whether this interface could be grown. Other faces, endings or oxygen contents can give very different values."], "caution": "Some of these results are doubtful; see the notes after them.", "substrate": {"formula": "V", "space_group": "Im-3m", "lattice_lengths_A": [2.979, 2.979, 2.979], "face": "(111)", "cells_in_the_ending": 1, "outer_planes_before_relaxing": "V, V at 0.9 Å, V at 1.7 Å, V at 2.6 Å", "bare_work_function_eV": 3.95}, "film": {"formula": "IrGe", "space_group": "Pnma", "lattice_lengths_A": [5.56, 3.551, 6.255], "face": "(101)", "cells_in_the_ending": 1, "outer_planes_before_relaxing": "Ge, Ir₂Ge at 0.7 Å, Ir₂Ge at 2.5 Å", "on_the_relaxed_bare_face": "each element's outermost atom lies at a depth of 0.0 Å for Ge and 0.6 Å for Ir", "note": "The lattice lengths are the unstrained crystal's, and the bare levels the strained film's.", "bare_work_function_eV": 5.02}, "fit": "2 cells of IrGe(101) on 4 of V(111), with [010] along [1-21], in 61.5 Å² and 104 atoms; the film is strained by +2.8% and +0.7% in the plane and −1.3% along its normal", "values": {"work_of_separation_J_per_m2": 5.17, "shortest_distance_across_A": 2.36, "contact_potential_eV": 1.07}, "standard_errors": {}, "definitions": {"work_of_separation_J_per_m2": "The energy to part the interface into two relaxed slabs, with the film still strained.", "shortest_distance_across_A": "The shortest distance between an atom of the substrate and one of the film.", "contact_potential_eV": "The film's work function less the substrate's, on the bare faces that join."}, "search": ["the learned potential PET-MAD, with D3's dispersion, relaxed 32 placings, and has a work of separation of 5.39 J/m² for this one", "IrGe ends, before relaxing and in one cell of its face, in Ge, Ir₂Ge at 0.7 Å, Ir₂Ge at 2.5 Å"], "other_endings": [], "bonding": "shortest distance across 2.36 Å (Ir–V, the film's atom first); contacts within 1.17 times their covalent radii and 0.7 Å of both atoms' shortest: Ir–V 26.0 per nm² at 2.36–3.03 Å, Ge–V 37.4 per nm² at 2.49–3.04 Å", "structure": {"cell_A": [[0.0, 7.297, 0.0], [-8.426, 0.0, 0.0], [0.0, 0.0, 36.0]], "symbols": "V V V V V V V V V V V V V V V V V V V V V V V V V V V V V V V V V V V V V V V V V V V V V V V V V V V V V V V V Ge Ge Ir Ir Ir Ir Ge Ge Ge Ge Ir Ir Ir Ir Ge Ge Ge Ge Ir Ir Ir Ir Ge Ge Ge Ge Ir Ir Ir Ir Ge Ge Ge Ge Ir Ir Ir Ir Ge Ge Ge Ge Ir Ir Ir Ir Ge Ge", "substrate_atoms": 56, "positions_from_the_learned_potential_A": [[-4.2, 2.43, 6.53], [-4.2, 7.29, 7.31], [-2.1, 1.21, 7.89], [-4.21, 2.43, 8.83], [-6.32, 3.65, 9.71], [-2.11, 1.22, 10.58], [-4.21, 2.43, 11.42], [-4.19, 0.01, 12.27], [-2.1, 1.22, 13.17], [-4.16, 2.42, 14.02], [-4.19, 0.0, 14.91], [-2.1, 1.22, 15.79], [-4.21, 2.4, 16.65], [-4.16, 0.02, 17.55], [-6.31, 6.08, 6.53], [-6.31, 3.64, 7.31], [-4.21, 4.86, 7.89], [-6.32, 6.08, 8.83], [-8.42, 7.29, 9.71], [-4.21, 4.86, 10.58], [-6.32, 6.08, 11.42], [-6.32, 3.64, 12.25], [-4.18, 4.87, 13.1], [-6.32, 6.12, 13.95], [-6.32, 3.66, 14.67], [-4.16, 4.87, 15.66], [-6.32, 6.18, 16.46], [-6.3, 3.76, 16.88], [-8.42, 2.43, 6.53], [-8.42, 7.29, 7.31], [-6.31, 1.21, 7.89], [-8.42, 2.43, 8.83], [-2.1, 3.65, 9.71], [-6.32, 1.22, 10.58], [-0.0, 2.43, 11.42], [-0.02, 0.01, 12.28], [-6.32, 1.2, 13.1], [-0.05, 2.42, 14.02], [-0.03, 0.01, 14.92], [-6.33, 1.24, 15.62], [-0.01, 2.45, 16.77], [-0.05, 7.29, 17.57], [-2.1, 6.08, 6.53], [-2.1, 3.64, 7.31], [-8.42, 4.86, 7.89], [-2.1, 6.08, 8.83], [-4.21, 7.29, 9.71], [-8.42, 4.86, 10.58], [-2.11, 6.08, 11.42], [-2.11, 3.64, 12.28], [-0.03, 4.87, 13.1], [-2.11, 6.08, 14.04], [-2.1, 3.63, 14.95], [-0.05, 4.87, 15.66], [-2.1, 6.04, 16.62], [-2.12, 3.52, 17.61], [-7.3, 0.15, 29.47], [-2.42, 0.14, 28.91], [-0.63, 1.96, 28.79], [-4.91, 0.14, 28.62], [-3.02, 1.97, 27.17], [-7.3, 0.14, 27.05], [-5.55, 1.97, 27.1], [-0.6, 1.97, 26.37], [-2.75, 0.15, 25.48], [-6.2, 0.15, 24.79], [-4.5, 1.97, 24.76], [-0.31, 0.15, 24.7], [-6.74, 1.84, 22.87], [-2.57, 0.23, 23.0], [-0.75, 1.94, 22.91], [-4.26, 1.93, 22.21], [-6.43, 0.08, 21.2], [-1.46, 0.07, 20.8], [-8.33, 1.74, 20.1], [-3.98, 7.21, 20.44], [-2.05, 1.16, 18.29], [-6.23, 6.34, 18.93], [-4.17, 2.04, 19.35], [-6.43, 1.34, 18.1], [-7.3, 3.79, 29.47], [-2.42, 3.79, 28.91], [-0.63, 5.61, 28.79], [-4.91, 3.79, 28.62], [-3.02, 5.62, 27.17], [-7.3, 3.79, 27.05], [-5.55, 5.62, 27.1], [-0.6, 5.62, 26.37], [-2.75, 3.79, 25.48], [-6.2, 3.8, 24.79], [-4.5, 5.62, 24.76], [-0.31, 3.79, 24.7], [-6.8, 5.77, 23.07], [-2.51, 3.66, 22.98], [-0.92, 5.6, 22.95], [-4.25, 5.69, 22.39], [-6.4, 3.88, 21.67], [-1.44, 3.62, 20.69], [-8.24, 5.49, 20.67], [-3.95, 4.06, 20.6], [-2.08, 5.64, 19.06], [-6.34, 3.51, 19.28], [-4.32, 4.86, 18.2], [-8.28, 4.82, 18.19]], "relaxed_positions_A": [[-4.2, 2.43, 6.53], [-4.2, 7.29, 7.31], [-2.1, 1.21, 7.89], [-4.21, 2.43, 8.83], [-6.32, 3.65, 9.71], [-2.11, 1.22, 10.58], [-4.21, 2.43, 11.42], [-4.19, 0.02, 12.21], [-2.09, 1.26, 13.09], [-4.16, 2.43, 13.95], [-4.16, 0.03, 14.82], [-2.07, 1.25, 15.7], [-4.13, 2.41, 16.56], [-4.08, 0.05, 17.51], [-6.31, 6.08, 6.53], [-6.31, 3.64, 7.31], [-4.21, 4.86, 7.89], [-6.32, 6.08, 8.83], [-8.42, 7.29, 9.71], [-4.21, 4.86, 10.58], [-6.32, 6.08, 11.42], [-6.32, 3.66, 12.22], [-4.18, 4.9, 13.04], [-6.31, 6.14, 13.93], [-6.31, 3.69, 14.67], [-4.14, 4.89, 15.5], [-6.29, 6.12, 16.46], [-6.24, 3.68, 16.97], [-8.42, 2.43, 6.53], [-8.42, 7.29, 7.31], [-6.31, 1.21, 7.89], [-8.42, 2.43, 8.83], [-2.1, 3.65, 9.71], [-6.32, 1.22, 10.58], [0.0, 2.43, 11.42], [-0.02, 0.02, 12.24], [-6.33, 1.22, 13.07], [-0.01, 2.45, 13.96], [-0.01, 0.05, 14.86], [-6.29, 1.19, 15.56], [0.01, 2.42, 16.68], [-0.08, 7.27, 17.52], [-2.1, 6.08, 6.53], [-2.1, 3.64, 7.31], [-8.42, 4.86, 7.89], [-2.1, 6.08, 8.83], [-4.21, 7.29, 9.71], [-8.42, 4.86, 10.58], [-2.11, 6.08, 11.42], [-2.09, 3.65, 12.22], [-0.01, 4.9, 13.06], [-2.08, 6.12, 13.98], [-2.05, 3.63, 14.85], [0.0, 4.89, 15.6], [-2.07, 6.1, 16.5], [-2.05, 3.53, 17.51], [-7.46, 0.26, 29.44], [-2.58, 0.26, 28.88], [-0.79, 2.08, 28.76], [-5.07, 0.26, 28.59], [-3.18, 2.09, 27.14], [-7.45, 0.26, 27.02], [-5.71, 2.09, 27.07], [-0.76, 2.09, 26.34], [-2.9, 0.26, 25.45], [-6.36, 0.27, 24.76], [-4.66, 2.09, 24.73], [-0.46, 0.26, 24.67], [-6.82, 1.9, 22.8], [-2.67, 0.31, 22.98], [-0.91, 2.09, 22.86], [-4.37, 1.99, 22.19], [-6.54, 0.1, 21.17], [-1.51, 0.18, 20.74], [-8.56, 2.13, 20.44], [-4.03, 7.29, 20.42], [-2.0, 1.24, 18.3], [-6.1, 6.19, 18.97], [-4.21, 2.14, 19.3], [-6.38, 1.19, 18.04], [-7.46, 3.91, 29.44], [-2.58, 3.91, 28.88], [-0.79, 5.73, 28.76], [-5.07, 3.91, 28.59], [-3.18, 5.74, 27.14], [-7.45, 3.91, 27.02], [-5.71, 5.73, 27.07], [-0.76, 5.74, 26.34], [-2.9, 3.91, 25.45], [-6.36, 3.92, 24.76], [-4.66, 5.74, 24.73], [-0.46, 3.91, 24.67], [-6.94, 5.86, 23.07], [-2.76, 3.81, 22.95], [-1.03, 5.69, 22.91], [-4.37, 5.8, 22.37], [-6.53, 3.99, 21.64], [-1.75, 3.89, 20.69], [-8.31, 5.56, 20.59], [-4.24, 4.28, 20.46], [-2.12, 5.74, 18.96], [-6.53, 3.31, 19.28], [-4.23, 4.85, 18.0], [-8.29, 4.81, 18.14]], "largest_force_eV_per_A": 0.047}, "notes_on_the_results": {"warnings": ["The joined cell has rearranged, moving an atom of Ge in IrGe by 2.0 Å, and another search could end elsewhere.", "The crystals have begun to react or mix, and the values include that. These atoms have lost at least half of their shortest bonds to their own crystal, and are bonded to the other: 1 Ge of IrGe (from Ir to V)."]}, "run_times": ["structure search with the learned potential PET-MAD and D3 (104 atoms): 151 s on 16 vCPUs (Intel Xeon).", "r²SCAN+rVV10 relaxation of a slab in our DFT code, 3 runs (48 to 104 atoms): 78 to 774 s each on 16 vCPUs (Intel Xeon).", "r²SCAN+rVV10 single point of a slab in our DFT code, 3 runs (48 to 104 atoms): 88 to 700 s each on 16 vCPUs (Intel Xeon)."]}